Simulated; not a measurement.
{"formula": "HgZnI2", "space_group": "Cmme", "property": "refractive index and optical absorption", "method": {"name": "r²SCAN+rVV10 by independent particles, moved to HSE06's gap, without excitons, local fields, phonons or spin–orbit coupling", "program": "dft", "known_error": "In our tests on 54 crystals with direct gaps over 1.2 eV, it missed the refractive index measured below the gap by 3% on average, while Abbe numbers were about a quarter too high, and absorption near the edge was often only half the measured."}, "notes": ["If p, d or f levels of Hg and I form a band edge, spin–orbit coupling mixes them, which can brighten a weak or forbidden transition, though not one that parity forbids.", "The onsets share the error of HSE06's gap. In our tests on 150 semiconductors to which it gave 1 to 4 eV, HSE06 missed the measured gap by 0.3 eV on average, and was up to about 1 eV too narrow in ionic ones.", "Coordinates of k are in the reciprocal axes of the conventional cell.", "The remaining notes are on the crystal's structure and ground state.", "The gap of a halide in r²SCAN+rVV10 is typically 25 to 35% too narrow, by our tests.", "With spin–orbit coupling a gap in r²SCAN+rVV10 is usually too narrow, so it needn't be nearer the real one than the gap without."], "caution": "Some of these results are doubtful; see the notes after them.", "values": {"refractive_index_at_long_wavelengths": 2.21, "electronic_permittivity": 4.89, "refractive_index_at_589_nm": 2.33, "refractive_index_at_589_nm_by_polarisation": {"along a": 2.37, "along b": 2.32, "along c": 2.31}, "birefringence_at_long_wavelengths": 0.048, "birefringence_at_589_nm": 0.061, "abbe_number": null, "onset_of_direct_absorption_at_1_per_μm_eV": 3.46, "onset_above_band_gap_eV": 0.89, "onset_of_direct_absorption_at_10_per_μm_eV": 3.65, "direct_absorption_at_589_nm_per_μm": 0, "efficiency_of_an_ideal_solar_cell_0.5_μm_thick_by_direct_absorption_percent": 1.3}, "structure": {"cell": {"a": 6.488, "b": 14.403, "c": 6.282}, "sites": [["Hg", "4g", 0, 0.25, 0.2758], ["Zn", "4a", 0.25, 0, 0], ["I", "8m", 0, 0.0993, 0.7637]], "relaxed_in": "r²SCAN+rVV10", "starting_structure": "a calculated one from the Alexandria database"}, "ground_state": {"method": "r²SCAN+rVV10", "program": "dft", "energy_above_hull_meV_per_atom": 101, "magnetic_order": "none"}, "notes_on_the_results": {"notes": ["Every transition is moved up by 0.47 eV, which makes the least direct gap 2.57 eV, as in HSE06. That is also its band gap.", "The transition across r²SCAN+rVV10's least direct gap, at the zone-boundary point k = (0, 1, 0), is forbidden or nearly so: its Kane energy 2|p|²/m is under 0.01 eV. The first transition at that point whose mean Kane energy is 1 eV or more lies 0.91 eV higher.", "Direct absorption that is under 1 per μm, but can still matter in a thick piece, begins at the least direct gap of 2.57 eV.", "The polarisations' onsets lie close together: their spread, from where one reaches 1 per μm to where all do, is 0.08 eV.", "Up to 10 eV, the mean ε₂, smoothed by 0.1 eV, has peaks of 5.0 at 4.1 eV and 7.3 at 6.3 eV.", "The mean index rises by 0.1038 from 656 to 486 nm, for an Abbe number of 12.8, which doesn't count, since the crystal absorbs at or near those wavelengths.", "Sunlight (AM1.5G) offers 5.4 mA/cm² above the band gap of 2.57 eV, of which a film 500 nm thick on a mirror, with no reflection at its front, absorbs 0.6. With only the radiative loss of a perfect absorber with that gap, a film's efficiency would be 1.3%.", "Spin–orbit coupling, which is left out, narrows the least direct gap by 0.13 eV, and may move the onsets by as much.", "The remaining notes are on the crystal's structure and ground state.", "The crystal's strongest bonds, judged by their lengths, formed chains before its relaxation, and now form a three-dimensional network."]}, "run_times": {"this_property": ["HSE06 single point with band energies (8 atoms, 36 k-points, bands at 3 k-points): 15 s on 16 vCPUs (Intel Xeon).", "r²SCAN+rVV10 single point with independent-particle optics (8 atoms, 75 k-points, 116 bands, k·p interpolation between the k-points): 90 s on 4 vCPUs (Intel Xeon).", "r²SCAN+rVV10 single point with independent-particle optics (8 atoms, 75 k-points, 1 k-point for the optics, 18 empty bands): 52 s on 4 vCPUs (Intel Xeon).", "Together these used 13 vCPU-minutes."]}}